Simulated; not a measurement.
{"formula": "Cs2Sr2AsP", "space_group": "P4mm", "property": "refractive index and optical absorption", "method": {"name": "r²SCAN+rVV10 by independent particles, moved to HSE06's gap, without excitons, local fields, phonons or spin–orbit coupling", "program": "dft", "known_error": "In our tests on 54 crystals with direct gaps over 1.2 eV, it missed the refractive index measured below the gap by 3% on average, while Abbe numbers were about a quarter too high, and absorption near the edge was often only half the measured."}, "notes": ["The onsets share the error of HSE06's gap. In our tests on 150 semiconductors to which it gave 1 to 4 eV, HSE06 missed the measured gap by 0.3 eV on average, and was up to about 1 eV too narrow in ionic ones.", "The remaining notes are on the crystal's structure and ground state.", "The gap in r²SCAN+rVV10 is typically 20 to 30% too narrow, by our tests."], "caution": "Some of these results are doubtful; see the notes after them.", "values": {"refractive_index_at_long_wavelengths": 2.39, "electronic_permittivity": 5.69, "refractive_index_at_589_nm": 2.81, "refractive_index_at_589_nm_by_polarisation": {"across c": 2.81, "along c": 2.79}, "birefringence_at_long_wavelengths": 0.024, "birefringence_at_589_nm": 0.02, "abbe_number": null, "onset_of_direct_absorption_at_1_per_μm_eV": 2.12, "onset_above_band_gap_eV": 0.3, "onset_of_direct_absorption_at_10_per_μm_eV": 2.61, "direct_absorption_at_589_nm_per_μm": 0.72, "efficiency_of_an_ideal_solar_cell_0.5_μm_thick_by_direct_absorption_percent": 16.1}, "structure": {"cell": {"a": 5.379, "c": 8.151}, "sites": [["Cs", "1a", 0, 0, 0], ["Cs", "1b", 0.5, 0.5, 0.2399], ["Sr", "2c", 0.5, 0, 0.626], ["As", "1a", 0, 0, 0.4342], ["P", "1b", 0.5, 0.5, 0.8034]], "relaxed_in": "r²SCAN+rVV10", "starting_structure": "a calculated one from the Open Quantum Materials Database"}, "ground_state": {"method": "r²SCAN+rVV10", "program": "dft", "energy_above_hull_meV_per_atom": 1, "magnetic_order": "none"}, "notes_on_the_results": {"notes": ["Every transition is moved up by 0.29 eV, which makes the least direct gap 1.99 eV, as in HSE06. The band gap in HSE06 is 1.83 eV, and without phonons nothing is absorbed between the two.", "The transition across r²SCAN+rVV10's least direct gap, at Γ, is weak: its Kane energy 2|p|²/m is 0.04 eV, as a mean over polarisations (0.06 across c and 0.00 along c). That is summed over the 2 transitions within about 0.03 eV of the lowest. The first transition at that point whose mean Kane energy is 1 eV or more lies 0.09 eV higher.", "Some polarisation reaches 1 per μm at 2.10 eV, and at 2.52 eV all of them do, a spread of 0.41 eV. By axis, it is first reached at 2.10 eV across c and 2.52 eV along c.", "Up to 9 eV, the mean ε₂, smoothed by 0.1 eV, has a peak of 9.9 at 4.4 eV.", "Light of 589 nm lies above the direct gap, so the index there is the real part of a complex one, which we haven't tested and which can change fast with the wavelength. The mean index rises by 0.5577 from 656 to 486 nm, for an Abbe number of 3.2, which doesn't count, since the crystal absorbs at or near those wavelengths.", "Sunlight (AM1.5G) offers 19.0 mA/cm² above the band gap of 1.83 eV, of which a film 500 nm thick on a mirror, with no reflection at its front, absorbs 11.6 by direct transitions. With only the radiative loss of a perfect absorber with that gap, a film's efficiency would be 16.1%."]}, "run_times": {"this_property": ["HSE06 single point with band energies (6 atoms, 75 k-points, bands at 5 k-points): 9 s on 16 vCPUs (AMD EPYC).", "r²SCAN+rVV10 single point with independent-particle optics (6 atoms, 72 k-points, 79 bands, k·p interpolation between the k-points): 33 s on 4 vCPUs (AMD EPYC).", "r²SCAN+rVV10 single point with independent-particle optics (6 atoms, 72 k-points, 1 k-point for the optics, 24 empty bands): 28 s on 4 vCPUs (Intel Xeon).", "Together these used 6.5 vCPU-minutes."]}}